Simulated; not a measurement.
{"formula": "Ti6AlSn", "space_group": "P-6m2", "property": "electric field gradients and quadrupole couplings", "method": {"name": "r²SCAN", "program": "dft", "known_error": "In our tests on 74 crystals, 83 quadrupole couplings of various elements lay typically 10% from the measured ones, and within 25% four times in five, though small ones can be far off."}, "notes": ["The gradients are for atoms at rest. Vzz is the tensor's principal value of largest size. A coupling is the size of eQVzz/h, for the isotope's tabulated quadrupole moment Q (Stone, IAEA, INDC(NDS)-0833, 2021). A site's number counts its element's sites in the structure's order.", "Spin–orbit coupling is left out, which can move the gradients at and beside Sn. In our tests it moved some heavy elements' by next to nothing, and Bi's in Bi₂Se₃ by over half."], "caution": "Some of these results are doubtful; see the notes after them.", "values": {"sites": {"Ti1": {"Vzz_1e21_V_per_m2": -2.45, "asymmetry": 0.24, "isotope": "49Ti", "quadrupole_coupling_size_MHz": 14.6, "highest_NQR_line_MHz": 3.12}, "Ti2": {"Vzz_1e21_V_per_m2": -3.34, "asymmetry": 0.47, "isotope": "49Ti", "quadrupole_coupling_size_MHz": 19.9, "highest_NQR_line_MHz": 4.18}, "Al": {"Vzz_1e21_V_per_m2": -0.35, "asymmetry": 0.0, "Vzz_axis": "along c", "isotope": "27Al", "quadrupole_coupling_size_MHz": 1.25, "highest_NQR_line_MHz": 0.375}, "Sn": {"Vzz_1e21_V_per_m2": -1.33, "asymmetry": 0.0}}}, "structure": {"cell": {"a": 5.824, "c": 4.697}, "sites": [["Ti", "3j", 0.5003, 0.4997, 0], ["Ti", "3k", 0.8358, 0.1642, 0.5], ["Al", "1a", 0, 0, 0], ["Sn", "1d", "1/3", "2/3", 0.5]], "relaxed_in": "r²SCAN", "starting_structure": "a calculated one from the Open Quantum Materials Database"}, "ground_state": {"method": "r²SCAN", "program": "dft", "energy_above_hull_meV_per_atom": 21, "magnetic_order": "none"}, "notes_on_the_results": {"notes": ["By Löwdin's projections, Al's p orbital along the axis of Vzz holds 0.97 electrons, and the two across it 0.93 each on average. These counts move charge from anions to cations, so they compare only between sites with like neighbours, and to about 0.03 electron. In our tests an imbalance of under 0.2 electron followed the gradient poorly.", "At Ti1, Ti2 and Sn, a coarser mesh of k-points may change the gradient by up to a quarter, or by 0.04 × 10²¹ V/m² where it is small."]}, "run_times": {"this_property": ["r²SCAN single point with electric field gradients (8 atoms, 3,528 k-points): 15 s on 16 vCPUs (AMD EPYC).", "r²SCAN single point with electric field gradients (8 atoms, 1,694 k-points): 27 s on 4 vCPUs (AMD EPYC).", "r²SCAN single point (8 atoms, 1,100 k-points): 25 s on 4 vCPUs (AMD EPYC).", "Together these used 7.5 vCPU-minutes."]}}